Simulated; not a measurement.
{"formula": "Mo3Al", "space_group": "Pm-3n", "property": "relaxed structure and ground state", "method": {"name": "LAK", "program": "VASP 6.6.1", "in_general": "The crystal is relaxed with density functional theory in VASP, a plane-wave PAW code, using LAK, a meta-GGA functional, with spin. DFT starts from a learned potential's guess (PET-MAD or PET-OMat) where that lies near the starting structure, and from the starting structure too where the guess goes far. A few collinear magnetic orders are tried wherever a moment survives, and the relaxation keeps the starting symmetry unless such an order lowers it. All this is at 0 K, for perfectly ordered crystals, without zero-point energy, spin–orbit coupling, a Hubbard U or long-range dispersion forces. VASP gives the energies, forces and stresses, and our own optimiser moves the atoms and the cell, with the stress corrected for the finite cutoff."}, "values": {"volume_Å3_per_atom": 15.64, "density_g_per_cm3": 8.36, "formation_energy_eV_per_atom": -0.261, "band_gap_eV": 0.0, "magnetic_order": "none"}, "structure": {"cell": {"a": 5.001}, "sites": [["Mo", "6c", 0.25, 0, 0.5], ["Al", "2a", 0, 0, 0]], "relaxed_in": "LAK", "starting_structure": "a calculated one from the Materials Project", "before_relaxation": {"space_group": "Pm-3n", "cell": {"a": 4.951}, "sites": [["Mo", "6c", 0.25, 0, 0.5], ["Al", "2a", 0, 0, 0]]}}, "notes_on_the_results": {"notes": ["Relaxed Mo₃Al: space group Pm-3n, 8 atoms in the primitive cell, 15.64 Å³ per atom, 8.36 g/cm³", "Neighbours: Mo has 10 Mo (2 at 2.50 and 8 at 3.06 Å) and 4 Al at 2.80 Å. Al has 12 Mo at 2.80 Å [icosahedron].", "Formation energy: −0.261 eV per atom, from bcc Mo (space group Im-3m) and fcc Al (space group Fm-3m).", "Magnetism: no moments. No lower state came from starting with parallel spins.", "Band gap (LAK): none, so it is a metal. The density of states at the Fermi level, averaged over about 0.1 eV, is 0.49 per eV per atom."]}, "run_times": {"this_calculation": ["VASP, LAK single point, 4 runs (8 atoms): from 76 s (256 k-points, light settings) to 2.6 min (256 k-points, spin-polarised, light settings) on 4 vCPUs (AMD EPYC), summing to 7.9 min.", "The learned potential PET-OMat, finite-difference Hessian to precondition DFT's relaxation (8 atoms): 8 s on 4 vCPUs (Intel Xeon).", "VASP, LAK relaxation (8 atoms, 256 k-points, 3 steps): 4.2 min on 4 vCPUs (AMD EPYC).", "VASP, LAK single point with band energies (8 atoms, 500 k-points, bands at 44 k-points): 4.8 min on 4 vCPUs (AMD EPYC).", "Together these used 68 vCPU-minutes."]}}